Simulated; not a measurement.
{"material": "amorphous In₆₄Sn₂₉Ga₇ oxide", "family": "amorphous oxide semiconductors", "design": {"base": "In", "second": "Sn", "second_percent": 29, "third": "Ga", "third_percent": 7, "fourth": null, "fourth_percent": 0}, "nominal_atomic_percent": {"Ga": 2.65, "In": 24.2, "O": 62.19, "Sn": 10.96}, "method": "One cell of this glass, which learned potentials quenched from the melt and DFT then relaxed. One cell's values scatter about the glass's. Springs kept the hot anions from pairing. So fast a quench leaves more disorder than a real glass has, and the composition may really crystallise or unmix. VASP then calculated the cells in r²SCAN+rVV10 at one k-point, without spin. A cell counts as relaxed if no force is over 0.15 eV/Å. A learned potential proposes how the ions follow a strain or a field, and directions in which it slides are pinned. That can leave one cell's modulus a fifth too high. The moduli are Voigt's averages, an upper bound. Neighbours are counted within 1.32 times the cation's usual distance to its three nearest anions, and their means are over the cations. The mean bond length averages each kind of bond's median. The formation energy is from the elements' crystals and molecules, whose runs had their own cutoff and k-meshes, with no correction. The electrons' responses are plain r²SCAN's. ε∞ is from our DFT code, by perturbation theory on a 3×3×3 mesh, with the cells as VASP had relaxed them. The ions' part of κ is VASP's, with Born charges from a finite field at one k-point. The spectrum is VASP's, of independent electrons on a 3×3×3 mesh, with the empty bands raised by HSE06's shift. Tauc's line is fitted where α is 30,000 to 200,000 per cm, and no gap is given where it ends well below the cells' lowest transitions. The index is at 633 nm, from our DFT code's ε∞, with that spectrum's dispersion.", "check_against_measurements": {"summary": "Against measurements on dense films and bulk glasses of oxides and oxynitrides, this method's mean error, and its root-mean-square error in a change, were: density 1% low and 5% (45 cases); Young's modulus 18% low and 21% (29 cases); index 1% high and 3% (34 cases); dielectric constant κ 3% low and 37% (76 cases); Tauc gap 13% low and 23% (31 cases, and 1 with no value). Over amorphous materials of all sorts, they were 1% high and 2% for 50 bond lengths, and 1% high and 13% for 53 coordination numbers. No formation energy or thermal conductivity was compared. Those cases had ε∞ from VASP's finite field at one k-point, so the index and κ with our DFT code's ε∞ haven't been compared with measurements.", "properties": {"density": {"bar": "met", "least_change_taken_as_resolved": "12%"}, "Young's modulus": {"bar": "missed, with an error in a change of 21% (23% among films), against a bar of 11% and 64% for predicting no change", "least_change_taken_as_resolved": "26%"}, "refractive index": {"bar": "missed, with an error in a change of 4.1% among films, against a bar of 3.5% and 19% for predicting no change", "least_change_taken_as_resolved": "7%"}, "dielectric constant κ": {"bar": "missed, with an error in a change of 37% (45% among films), against a bar of 15% and 90% for predicting no change", "least_change_taken_as_resolved": "57%"}, "mean bond length": {"bar": "missed, with an error in a change of 2.7% among films, against a bar of 2% and 22% for predicting no change", "least_change_taken_as_resolved": "4%"}, "mean coordination number": {"bar": "missed, with an error in a change of 13% (15% among films), against a bar of 10% and 69% for predicting no change", "least_change_taken_as_resolved": "17%"}}}, "atoms_in_the_cell": {"Ga": 3, "In": 25, "O": 64, "Sn": 11}, "density_g_per_cm3": 6.811, "youngs_modulus_gpa": 136.299, "mean_coordination": 5.872, "mean_bond_length_angstrom": 2.145, "formation_energy_ev_per_atom": -1.81, "static_dielectric_constant": 15.789, "refractive_index": 2.167, "bulk_modulus_gpa": 135.831, "shear_modulus_gpa": 51.134, "electronic_dielectric_constant": 4.434, "hse06_gap_between_levels_at_gamma_ev": 2.347, "failures": [], "structure_from_the_learned_potential": {"cubic_cell_side_angstrom": 11.002, "positions_angstrom": {"Ga": [[0.43, 5.47, 0.48], [10.558, 1.158, 6.398], [1.757, 3.378, 1.701]], "In": [[5.421, 3.946, 1.053], [1.898, 9.294, 5.577], [8.825, 0.448, 9.647], [10.09, 8.822, 6.654], [10.26, 3.793, 4.539], [8.453, 5.671, 1.987], [8.106, 4.112, 9.875], [5.498, 4.441, 6.883], [8.162, 7.788, 9.588], [3.047, 4.626, 9.494], [6.984, 8.651, 2.372], [7.998, 6.225, 5.135], [9.351, 10.652, 3.894], [0.696, 2.708, 9.215], [4.777, 10.476, 5.162], [2.276, 5.676, 6.492], [3.305, 6.315, 1.315], [2.55, 2.247, 6.582], [3.148, 9.334, 2.332], [1.249, 7.76, 9.164], [4.703, 6.827, 4.351], [1.355, 1.175, 3.796], [5.37, 1.868, 8.864], [4.856, 7.682, 7.544], [2.484, 10.594, 8.459]], "O": [[9.119, 7.058, 6.64], [6.067, 6.409, 6.088], [0.622, 2.42, 5.501], [1.873, 3.929, 7.815], [10.53, 1.693, 10.708], [3.321, 7.678, 5.947], [7.383, 0.299, 3.054], [7.23, 4.687, 0.64], [3.13, 10.92, 6.514], [1.822, 1.322, 1.623], [3.194, 2.444, 9.679], [9.934, 3.754, 8.756], [6.4, 0.772, 5.616], [9.057, 8.984, 2.71], [2.647, 7.377, 3.133], [8.045, 1.687, 0.422], [9.804, 4.452, 0.669], [10.388, 7.621, 10.153], [6.48, 3.648, 8.657], [3.983, 5.735, 7.918], [9.148, 1.614, 4.942], [3.566, 3.092, 1.831], [5.743, 9.437, 6.746], [8.521, 3.331, 3.027], [9.654, 5.766, 3.735], [5.418, 2.023, 0.065], [6.058, 8.023, 9.3], [1.92, 10.999, 10.414], [0.196, 10.818, 5.163], [0.348, 8.101, 4.871], [4.718, 5.299, 2.748], [6.562, 9.885, 0.587], [10.792, 6.792, 1.728], [5.872, 2.403, 2.73], [0.952, 5.184, 4.957], [10.332, 0.722, 2.35], [0.629, 6.355, 7.712], [3.151, 2.159, 4.515], [6.911, 0.462, 8.774], [7.045, 6.739, 3.329], [8.64, 9.386, 8.338], [0.263, 3.038, 2.766], [3.864, 4.919, 5.265], [0.924, 9.221, 7.608], [8.951, 4.457, 6.068], [6.194, 3.65, 4.96], [1.334, 3.828, 10.903], [1.052, 1.188, 7.815], [4.49, 2.589, 7.145], [0.925, 9.361, 1.561], [4.122, 8.228, 0.866], [4.372, 5.258, 10.896], [1.617, 5.216, 2.072], [3.309, 8.621, 8.992], [4.357, 0.006, 1.527], [8.359, 5.893, 8.872], [1.85, 6.332, 10.545], [9.226, 0.777, 7.575], [9.779, 10.17, 10.965], [8.164, 7.519, 0.734], [4.353, 0.024, 9.642], [2.771, 10.446, 4.0], [8.538, 9.696, 5.567], [5.17, 8.891, 3.629]], "Sn": [[3.431, 1.249, 0.265], [0.421, 0.107, 0.71], [6.377, 0.788, 1.385], [0.683, 6.588, 3.573], [4.939, 9.243, 10.367], [7.293, 2.089, 4.268], [9.845, 5.424, 7.596], [7.439, 10.568, 7.024], [4.397, 3.553, 3.837], [9.609, 2.526, 1.514], [10.04, 8.464, 1.009]]}}, "structure_relaxed_by_dft": {"cubic_cell_side_angstrom": 10.966, "positions_angstrom": {"Ga": [[0.416, 5.479, 0.459], [10.524, 1.153, 6.398], [1.743, 3.379, 1.69]], "In": [[5.402, 3.937, 1.031], [1.896, 9.264, 5.556], [8.788, 0.443, 9.624], [10.056, 8.786, 6.623], [10.216, 3.774, 4.531], [8.404, 5.652, 1.98], [8.094, 4.076, 9.841], [5.496, 4.436, 6.865], [8.139, 7.752, 9.555], [3.03, 4.619, 9.452], [6.948, 8.64, 2.369], [7.958, 6.194, 5.114], [9.32, 10.614, 3.892], [0.696, 2.688, 9.185], [4.758, 10.472, 5.139], [2.272, 5.664, 6.47], [3.303, 6.303, 1.304], [2.547, 2.239, 6.556], [3.149, 9.307, 2.327], [1.249, 7.744, 9.141], [4.693, 6.814, 4.325], [1.354, 1.173, 3.786], [5.354, 1.853, 8.822], [4.844, 7.658, 7.516], [2.476, 10.559, 8.431]], "O": [[9.097, 7.021, 6.601], [6.048, 6.403, 6.074], [0.631, 2.411, 5.484], [1.855, 3.916, 7.774], [10.495, 1.682, 10.683], [3.309, 7.657, 5.926], [7.349, 0.283, 3.056], [7.206, 4.666, 0.628], [3.124, 10.905, 6.49], [1.811, 1.314, 1.622], [3.166, 2.431, 9.634], [9.906, 3.722, 8.718], [6.38, 0.791, 5.611], [9.02, 8.951, 2.711], [2.654, 7.36, 3.136], [8.014, 1.68, 0.421], [9.764, 4.436, 0.655], [10.367, 7.545, 10.145], [6.48, 3.62, 8.613], [3.976, 5.718, 7.891], [9.13, 1.621, 4.925], [3.554, 3.071, 1.803], [5.711, 9.419, 6.718], [8.477, 3.321, 3.007], [9.605, 5.741, 3.729], [5.404, 2.018, 0.052], [6.051, 7.991, 9.261], [1.919, 10.945, 10.389], [0.185, 10.766, 5.17], [0.343, 8.077, 4.842], [4.71, 5.278, 2.723], [6.555, 9.862, 0.57], [10.75, 6.767, 1.736], [5.846, 2.384, 2.734], [0.94, 5.158, 4.948], [10.288, 0.711, 2.34], [0.631, 6.337, 7.695], [3.16, 2.145, 4.487], [6.868, 0.425, 8.771], [6.989, 6.73, 3.322], [8.63, 9.345, 8.308], [0.253, 3.033, 2.76], [3.843, 4.906, 5.234], [0.925, 9.189, 7.588], [8.897, 4.417, 6.056], [6.193, 3.67, 4.941], [1.321, 3.828, 10.858], [1.036, 1.166, 7.795], [4.479, 2.594, 7.114], [0.929, 9.315, 1.561], [4.142, 8.199, 0.871], [4.363, 5.249, 10.842], [1.622, 5.211, 2.076], [3.309, 8.588, 8.968], [4.347, 0.013, 1.531], [8.343, 5.863, 8.85], [1.864, 6.324, 10.514], [9.164, 0.808, 7.562], [9.761, 10.114, 10.909], [8.121, 7.494, 0.737], [4.335, 0.027, 9.612], [2.746, 10.426, 3.982], [8.49, 9.657, 5.549], [5.145, 8.893, 3.618]], "Sn": [[3.418, 1.258, 0.27], [0.42, 0.095, 0.711], [6.355, 0.786, 1.381], [0.685, 6.559, 3.564], [4.932, 9.212, 10.324], [7.274, 2.092, 4.267], [9.818, 5.394, 7.564], [7.408, 10.529, 7.012], [4.392, 3.547, 3.82], [9.576, 2.519, 1.506], [9.996, 8.429, 1.017]]}}, "run_times": ["r²SCAN response to a field in our DFT code, 4 runs (98 to 103 atoms): 27 to 32 s each on one H100."]}